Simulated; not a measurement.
{"formula": "YScCu2", "space_group": "Amm2", "property": "relaxed structure and formation energy", "method": {"name": "r²SCAN", "program": "dft", "known_error": "On alloys and other crystals with few anions or none in our tests, it missed measured formation enthalpies by 0.05 eV per atom and volumes by 1.5% on average. Its competing phases and elements may have used any of our builds. Put on one zero, their energies agreed within 0.13 meV per atom in nine of ten, but about one magnetic run in fifty ended in another state."}, "notes": ["A learned potential took the relaxation's first steps, and DFT finished it. No distortion of lower symmetry was looked for, except any that an order of spins or orbitals brings, so the crystal may be unstable against one.", "The hull is built from a list of measured and predicted phases of these elements, in the same method. Most of those were relaxed by a learned potential and then loosely by DFT, which in a few left the potential's cell as it was.", "In our tests the cohesive energies of 22 transition metals missed by 0.4 eV per atom on average, and a compound carries its elements' errors in proportion.", "The states at the Fermi level are averaged over about 0.1 eV.", "A label such as Cu1 counts that element's sites, in the structure's order.", "The formation energy is relative to hcp Y (ferromagnetic in r²SCAN, unlike the real metal; the moments lower that metal by about 40 meV per Y atom), hcp Sc (ferromagnetic in r²SCAN, unlike the real metal; the moments lower that metal by about 40 meV per Sc atom) and fcc Cu."], "values": {"formation_energy_eV_per_atom": -0.21, "energy_above_hull_meV_per_atom": 46, "cohesive_energy_eV_per_atom": 4.19, "band_gap_eV": 0.0, "states_at_fermi_level_per_eV_per_atom": 0.87, "unenhanced_sommerfeld_coefficient_mJ_per_K2_per_mol_of_atoms": 2.05, "density_g_per_cm3": 5.53, "volume_Å3_per_atom": 19.6, "magnetic_order": "none", "dimensions_of_bonding": 3, "is_polar": true, "nearest_neighbours_Å": {"Cu–Cu": 2.61, "Sc–Cu": 2.72, "Y–Cu": 2.83}, "neighbours": {"Y": "7 Cu (2 at 2.83, 1 at 2.84 and 4 at 2.92 Å), 2 Y at 3.56 Å and 6 Sc (2 at 3.57 and 4 at 3.58 Å)", "Sc": "7 Cu (2 at 2.72, 4 at 2.89 and 1 at 2.98 Å), 2 Sc at 3.56 Å and 6 Y (2 at 3.57 and 4 at 3.58 Å)", "Cu1": "2 Cu at 2.61 Å, 3 Y (2 at 2.83 and 1 at 2.84 Å) and 4 Sc at 2.89 Å", "Cu2": "2 Cu at 2.61 Å, 3 Sc (2 at 2.72 and 1 at 2.98 Å) and 4 Y at 2.92 Å"}, "lowest_mixture_of_other_formulas": [{"formula": "ScCu", "space_group": "Pm-3m", "share_of_atoms": 0.5, "formation_energy_eV_per_atom": -0.27, "structure_is_from": "the Materials Project"}, {"formula": "YCu", "space_group": "Pnma", "share_of_atoms": 0.5, "formation_energy_eV_per_atom": -0.242, "structure_is_from": "the Materials Project"}], "energy_above_that_mixture_meV_per_atom": 46}, "structure": {"cell": {"a": 4.367, "b": 3.561, "c": 10.085}, "sites": [["Y", "2a", 0, 0, 0], ["Sc", "2b", 0.5, 0, 0.2802], ["Cu", "2a", 0, 0, 0.7185], ["Cu", "2b", 0.5, 0, 0.5761]], "relaxed_in": "r²SCAN", "before_relaxation": {"source": "a calculated one from the Alexandria database", "space_group": "Amm2", "cell": {"a": 4.377, "b": 3.588, "c": 10.151}, "sites": [["Y", "2a", 0, 0, 0], ["Sc", "2b", 0.5, 0, 0.2826], ["Cu", "2a", 0, 0, 0.7199], ["Cu", "2b", 0.5, 0, 0.5758]]}}, "notes_on_the_results": {"notes": ["Another structure of this formula, one from Alexandria in space group P4/mmm, lies 27 meV per atom below the crystal. That structure has a formation energy of −0.237 eV per atom and 18.8 Å³ per atom, and is listed with 4 atoms in its primitive cell. On its own mesh of k-points, that structure's gap is zero in r²SCAN.", "No lower state came from starting with parallel or opposed spins."]}, "run_times": {"relaxation_and_ground_state": ["The learned potential PET-MAD, first guess at the structure, which DFT may not use (4 atoms): 12 s on 4 vCPUs (Intel Xeon).", "r²SCAN single point, 16 runs: from 9 s (4 atoms, 384 k-points, light settings) to 45 s (8 atoms, 210 k-points, spin-polarised, light settings) on 4 vCPUs (Intel Xeon), summing to 7.7 min.", "r²SCAN relaxation (4 atoms, 480 k-points, 7 steps): 21 s on 4 vCPUs (Intel Xeon).", "r²SCAN relaxation (4 atoms, 3,000 k-points, 5 steps): 13 s on 16 vCPUs (AMD EPYC).", "r²SCAN single point with band energies (4 atoms, 576 k-points, bands at 456 k-points): 38 s on 4 vCPUs (Intel Xeon).", "Together these used 39 vCPU-minutes."]}}